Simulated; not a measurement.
{"formula": "K2CrNpTe4", "space_group": "P2/m", "property": "magnetic ground state among collinear orders", "method": {"name": "r²SCAN+rVV10", "program": "dft", "known_error": "On compounds of Ce, Yb and the actinides in our tests, it told rightly whether a magnet has a net moment or is an antiferromagnet in 29 of 41, and gave moments to 30 of 43 that have no magnetic order."}, "notes": ["The moments are spins alone, and a site's is that within a sphere whose radius is about 0.4 of its atom's shortest bond.", "A label such as Te1 counts that element's sites, in the structure's order.", "The values with spin–orbit coupling rest on a further run, with no atom moved and the spins started along c. All the others leave it out. A small change in an actinide's spin doesn't show that the coupling matters little.", "The polarisation is averaged over about 0.1 eV.", "A partly filled 5f shell has several states in r²SCAN, and a calculation can end in one that is up to 0.1 eV per atom above the lowest, with another gap and another ranking of the magnetic orders. In our tests, r²SCAN's volumes for metals with moments on uranium, plutonium or americium ran from 6% too small to 15% too large.", "The moments on neptunium are the spins alone, without the orbital moment, which opposes the spin and is usually as large or larger. The real moments on neptunium, and their order, may be quite different, and in many such metals they vanish.", "r²SCAN+rVV10 can give a metal moments that are too large, or that the real one lacks, and can choose the wrong order."], "caution": "Some of these results are doubtful; see the notes after them.", "values": {"magnetic_order": "ferromagnetic", "kind_of_order_is_decided_in_this_method": false, "net_moment_μB_per_formula_unit": 7.0, "magnetisation_T": 0.31, "site_moments_μB": {"Cr": 3.43, "Np": 3.75, "Te1": -0.13, "Te2": -0.1}, "spin_polarisation_at_fermi_level_percent": 100, "whole_band_gap_of_the_insulating_spin_eV": 1.92, "with_spin_orbit": {"sizes_of_spin_moments_μB": {"Cr": 3.47, "Np": 3.58}, "net_spin_moment_μB_per_formula_unit": 6.89}, "without_it_on_the_same_k_points": {"sizes_of_spin_moments_μB": {"Cr": 3.44, "Np": 3.74}, "net_spin_moment_μB_per_formula_unit": 7.0}, "list_of_orders": [{"order": "spins opposed in none of the Cr–Cr pairs at 4.35 Å, none of the Np–Np pairs at 4.35 Å, none of the Cr–Np pairs at 4.36 Å and all at 8.46 Å", "energy_meV_per_magnetic_atom": -14.5}, {"order": "parallel spins", "energy_meV_per_magnetic_atom": 0}, {"order": "spins opposed in none of the Cr–Cr pairs at 4.35 Å, none of the Np–Np pairs at 4.35 Å, all of the Cr–Np pairs at 4.36 Å and none at 8.46 Å", "energy_meV_per_magnetic_atom": 31}, {"order": "spins opposed in all of the Cr–Cr pairs at 4.35 Å, all of the Np–Np pairs at 4.35 Å, half of the Cr–Np pairs at 4.36 Å and half at 8.46 Å", "energy_meV_per_magnetic_atom": 46}, {"order": "Cr opposed to Np (spins opposed in none of the Cr–Cr pairs at 4.35 Å, none of the Np–Np pairs at 4.35 Å, all of the Cr–Np pairs at 4.36 Å and all at 8.46 Å)", "energy_meV_per_magnetic_atom": 46}]}, "structure": {"cell": {"a": 7.551, "b": 4.351, "c": 8.472, "beta": 107.5}, "sites": [["K", "1a", 0, 0, 0], ["K", "1e", 0.5, 0.5, 0], ["Cr", "1f", 0, 0.5, 0.5], ["Np", "1g", 0.5, 0, 0.5], ["Te", "2m", 0.2066, 0, 0.6938], ["Te", "2n", 0.2403, 0.5, 0.2926]], "relaxed_in": "r²SCAN+rVV10", "starting_structure": "a calculated one from the Alexandria database"}, "ground_state": {"method": "r²SCAN+rVV10", "program": "dft", "energy_above_hull_meV_per_atom": 69}, "notes_on_the_results": {"notes": ["By their coarse meshes of k-points, the list's energies can be several meV off.", "The magnetic order is undecided, since the lowest states are too close to rank with confidence. One of them has opposed spins and no net moment, and the values are for another.", "This is the lowest state found from seven collinear starts. The list's distances and energies, per Cr or Np atom, are from rougher runs with fewer k-points, on the structure relaxed from parallel spins. With the two compared states relaxed and with the full k-points, the best other state lies 2.3 meV per Cr or Np atom higher. The list leaves out further states, from +46 up.", "It is a half-metal, with its gap in the minority spin. DFT can miss strong correlation in the 5f bands of neptunium, so the real states at the Fermi level may be quite different.", "Spin–orbit coupling takes the ground state's density of states at the Fermi level from 0.20 to 0.26 per eV per atom. The coupling's change in the states at the Fermi level is only rough, above all near a band's edge, since its tetrahedra aren't corrected for the bands' curvature."]}}